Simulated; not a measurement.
{"formula": "Ti4Ni2O", "space_group": "Fd-3m", "property": "barrier to an atom's migration", "of": {"atom": "O", "mechanism": "interstitial", "path": "the easiest"}, "method": {"name": "r²SCAN in a supercell, on paths from nudged elastic bands in the learned potential PET-OMat", "program": "The DFT code, with UPET 0.3.1 and ASE 3.30 for the paths"}, "notes": ["The barrier is the least energy, above the lowest form of one isolated interstitial, at which the hops that were found join into an endless path. The energy to make the interstitial, its binding to other defects, and zero-point motion are left out.", "The supercell has 112 atoms and repeats every 11.3 Å, with the crystal's lattice held. The interstitial is neutral, since the crystal is a metal.", "The potential's own figures, the hops' lengths and the size corrections come from structures that the learned potential PET-OMat relaxed and DFT didn't. The potential was trained on PBE.", "Each energy has its own size correction, for the strain between the defect and its periodic copies, which the potential finds in a cell of 224 atoms.", "The limiting hop is that of DFT's path, and needn't be the one that sets the potential's own barrier.", "The search follows a limited number of forms and hops, and can miss a lower path.", "Fixed settings of the search for hops, unless a run says otherwise: BFGS relaxes the defect's forms to 0.015 eV/Å or for 150 steps, whichever comes first. Each hop is first relaxed halfway along, in up to 5 of the roomiest ways past the atoms in between. Only hops that may bear on a barrier, and a few more, get a band, by one of those ways. Another way gets one only if its middle lies below that band's top, so a lower way can be missed. A band starts with 5 to 9 images between its ends, and has springs of 1 eV/Å² and the improved tangent. FIRE moves it to 0.3 eV/Å or for 25 steps, and then, with its top image climbing and looser limits for the others, to 0.04 eV/Å or for 80 steps. A band that passes a resting place is split there. A top image that hasn't settled is then moved on its own, by BFGS. A hop is given up if its ends relax to other places, if over 0.12 eV/Å is left on its top image, or if an atom jumps over 2.2 Å between images. In a larger cell BFGS relaxes each form and saddle to 0.01 eV/Å or for 110 steps, with a saddle kept from moving along its band. Any band still running 120 minutes into the search is stopped, and so is any relaxation at 180 minutes.", "Fixed settings of DFT's correction of a hop: it takes up to 10 quasi-Newton steps, which start from the potential's force constants and move no atom over 0.2 Å. They end once the next is predicted to change the energy by under 0.02 eV, or 0.06 after the last that is allowed, and that change is added. A saddle whose first forces reach 0.15 eV/Å (rms) is also tested by a step off it, if any step is left.", "The remaining notes are on the crystal's structure and ground state.", "r²SCAN can give a metal moments that are too large, or that the real one lacks, and can choose the wrong order."], "values": {"barrier_eV": 1.95, "path_crosses_the_crystal": "in all three directions", "hops_calculated_in_DFT": [{"between": "form B and form B", "length_Å": 1.83, "direction": "along ⟨110⟩", "saddle_above_the_lowest_form_eV": 1.79}, {"between": "form B and form C", "length_Å": 0.88, "saddle_above_the_lowest_form_eV": 1.91}, {"between": "form C and form C", "length_Å": 0.84, "direction": "along ⟨221⟩", "saddle_above_the_lowest_form_eV": 1.95}], "energy_above_the_lowest_form_eV": {"form A": 0.0, "form C": 1.91}, "neighbours_of_the_moving_atom": {"at_the_limiting_saddle": "3 Ti at 1.87 Å and 2 Ni at 2.09 Å", "nearest_other_atom_there": "O at 2.45 Å", "nearest_Ti_there_had_they_not_moved": "1.63 to 1.75 Å"}, "size_correction_in_the_barrier_eV": 0.0, "by_the_learned_potential_alone": {"barrier_eV": 2.13, "energies_along_the_limiting_hop_without_size_correction_eV": [2.06, 2.07, 2.09, 2.09, 2.08, 2.07, 2.06], "limiting_hop_bows_by_Å": 0.0}}, "structure": {"origin_choice": 2, "cell": {"a": 11.285}, "sites": [["Ti", "16c", 0, 0, 0], ["Ti", "48f", 0.4416, 0.125, 0.125], ["Ni", "32e", 0.207, 0.207, 0.207], ["O", "16d", 0.5, 0.5, 0.5]], "relaxed_in": "r²SCAN", "starting_structure": "a measured one from the Crystallography Open Database"}, "ground_state": {"method": "r²SCAN", "program": "dft", "energy_above_hull_meV_per_atom": 0, "magnetic_order": "ferromagnetic"}, "notes_on_the_results": {"notes": ["As the potential relaxes it, without DFT, the interstitial can rest in several forms. Form A is at (0.13, 0.12, 0.62), with 6 Ti at 2.09 Å and 4 O at 2.51 Å. Form B, which is 1.80 eV higher, is at (0.07, 0.43, 0.32), with 1 Ni at 1.85 Å and 5 Ti at 1.90 to 2.18 Å. Form C, which is 2.06 eV higher, is at (0.08, 0.26, 0.38), with 1 Ni at 1.86 Å and 3 Ti at 1.88 to 1.91 Å. Form D, which is 2.17 eV higher, is at (0.04, 0.04, 0.71), with 1 Ni at 1.78 Å and 3 Ti at 1.91 Å. Form E is 2.73 eV higher.", "The supercell's net moment is 42.9 μB with the interstitial at rest, and 45.8 at the saddle. Each was started from one pattern of spins, and other states of the spins or orbitals, which weren't searched, could shift the barrier.", "On the potential's interstitial and saddle, r²SCAN found forces of 0.08 eV/Å (rms). Relaxing them in r²SCAN moved atoms by up to 0.06 Å. That took 1 step for the interstitial and 1 step for the saddle.", "Of 11 candidate hops, the potential has a finished band for 7. With no correction for the cell's size, it has the limiting hop's top at 2.09 eV. The lowest hops that this calculation left to the potential are one from form C to form C, of 1.45 Å along ⟨110⟩, with its top at 2.25 eV; one from form A to form D, of 1.70 Å along ⟨111⟩, at 2.27 eV. Those with no finished band include one from form B to form D, of 1.72 Å, whose roughly relaxed middle lies at 2.58 eV.", "PET-OMat learned the oxides and fluorides of Ni with a Hubbard U. PET-OMat takes no spins as input, and learned mostly from parallel ones.", "In the supercell the potential has 2.13 eV for the saddle that limits its own easiest path, and on the same structures, with no atom moved, a second potential, MACE-MPA-0, has 2.68 eV."]}, "run_times": {"this_property": ["The learned potential PET-OMat, relaxations and nudged elastic bands for an interstitial's hops, then single points of the smaller cell in MACE-MPA-0 (113 atoms, at least 7 paths, minima and saddles relaxed again with 225 atoms): 15 min on 16 vCPUs (AMD EPYC).", "The learned potential PET-OMat, finite-difference Hessian to precondition DFT's steps, 5 runs (113 atoms): 2.7 to 2.9 min each on 4 vCPUs (AMD EPYC), summing to 14 min.", "r²SCAN single point, 4 runs (113 atoms, 54 k-points, spin-polarised): 5.5 to 11 min each on 16 vCPUs (AMD EPYC), summing to 33 min.", "r²SCAN single point, 6 runs (113 atoms, 54 k-points, spin-polarised): 5.4 to 20 min each on 32 vCPUs, summing to 58 min.", "Together these used 45 vCPU-hours."]}}